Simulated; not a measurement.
{"material": "amorphous SiO₂/largely crystalline HfO₂ with an oxide layer of 50% B and 50% Sr", "family": "dipole layers between amorphous silica and largely crystalline hafnia", "design": {"dopant": "B", "codopant": "Sr", "share": 50}, "added_cations_1e14_per_cm2": {"B": 3.63, "Sr": 3.63}, "method": "Learned potentials made this structure. NEP89 quenched the two films, and PET-MAD relaxed them, and then, with every mass set to 25 u, melted the middle of the stack at 5000 K, held it at 3200 K for 4.5 ps, cooled it to 1400 K in 9 ps and then to 100 K, and relaxed it. r²SCAN at 500 eV (PAW, Γ point, dipole correction) then relaxed it for up to 12 steps, towards 0.12 eV/Å. Atoms tagged 0 stayed where the potentials put them, and those tagged 2 moved as one body. The undoped stacks' and crystalline oxides' values were calculated beforehand in the DFT code, with the same PAW files. A threshold shift is the vacuum step of a blank, which is the same stack with a layer of HfO₂, less this stack's.", "check_against_measurements": "This method missed its check: for six elements, differences between mean shifts were 0.32 V off, where 0.25 was allowed and predicting no change gives 0.44. That supports a large change's direction, and not its size. The other quantities are unchecked. No measured shift was compared for B. Measured with Sr alone, in other stacks: the most negative of five caps of unknown dose (Kirsch et al., Applied Physics Letters, 2008), whose shifts were 0.25 to 0.6 V in size (Sivasubramani et al., VLSI Symposium 2007).", "limits": "There is no silicon channel, gate metal or fixed charge, and the layer was put at the interface by hand. The potentials have no explicit long-range electrostatics. PET-MAD's energies favour large dipoles more than r²SCAN's do, so it probably exaggerates differences between layers. The slab's free faces can set its gap. The melt's height is fixed by an assumed volume for each oxide, which the added thickness mostly repeats.", "note": "This is one small glass. Its step scatters from glass to glass by 0.6 to 1.2 V, depending on the layer, so only the mean of many is a prediction. A state's shares are as the DFT code divides it among the atoms, and another division would give other shares.", "zero_of_the_shifts": "The blank only adds HfO₂ to HfO₂, which should shift nothing, yet its vacuum step lies 0.26 ± 0.05 V from that of the stack with no layer, for an unknown cause. So the zero of these shifts is unsure by about that much, and those from the blank were mostly more negative than the measured ones.", "threshold_shift_of_all_cells_V": {"mean": -0.779, "standard_error": 0.09, "cells": 127, "mean_from_the_stack_with_no_layer": -0.516}, "r2SCAN": {"vacuum_step_hafnia_less_silica_eV": -0.31, "slab_gap_eV": 3.917, "highest_filled_state_shares": {"O": 0.96, "Si": 0.0, "Hf": 0.04, "Sr": 0.0, "B": 0.0}, "lowest_empty_state_shares": {"O": 0.55, "Si": 0.03, "Hf": 0.36, "Sr": 0.04, "B": 0.01}, "threshold_shift_V": -1.531, "largest_force_left_eV_per_angstrom": 0.092, "dopants": {"B": {"effective_coordination_number": 2.96, "oxygen_bond_angstrom": 1.365, "share_of_its_oxygens_on_Si": 0.33, "share_of_its_oxygens_on_Hf": 0.58}, "Sr": {"effective_coordination_number": 4.87, "oxygen_bond_angstrom": 2.555, "share_of_its_oxygens_on_Si": 0.53, "share_of_its_oxygens_on_Hf": 0.63}}, "Si_O_Si_bridges": 40, "oxygens_on_one_Si": 17, "O_O_bonds": 0}, "structure_from_the_learned_potentials": {"cell_angstrom": [10.5, 10.5, 29.0], "elements": "O Si O Si O O Si Si O Si O Si O O O O Si O O O O Si Si O O O Si O O O O O Si O O O O Si O O O O Si O O Si Si Si O O O Si O O Si O O O O O O Si Si O O O O O Si Si Si Si O Hf O O Hf O O O Hf Hf O O O Hf O Hf O Hf O O Hf O O O O Hf O O O O O Hf Hf O O Hf Hf O O Hf Hf O Hf O O Hf O O O O O O O O Hf O Hf O Hf O O O O O O Hf O O O Hf Hf Hf O O Sr Sr O O B O B B O O B Sr O O Sr O", "tags": "001110000111110001010111100110010101011101101011111100110110000000000011112222222112121111212222121111112121222222222121111222211122121211112111111111111111111111", "positions_angstrom": [[10.264, 2.8, 5.414], [2.263, 7.018, 6.958], [7.418, 3.717, 13.805], [7.354, 2.957, 12.36], [4.176, 8.689, 9.913], [3.798, 2.827, 8.203], [10.419, 5.594, 7.454], [8.931, 3.667, 5.923], [3.517, 6.931, 5.955], [6.566, 3.824, 17.565], [5.927, 2.23, 12.124], [4.541, 1.421, 11.764], [7.591, 4.236, 11.401], [5.776, 4.174, 16.191], [2.628, 7.058, 8.539], [5.298, 7.05, 7.779], [6.586, 6.3, 8.371], [0.122, 0.384, 10.891], [7.691, 7.498, 8.436], [8.749, 6.417, 10.517], [1.378, 5.684, 6.775], [2.013, 2.726, 12.948], [6.897, 8.422, 12.156], [9.253, 2.405, 9.891], [3.721, 8.077, 13.379], [4.754, 1.205, 6.262], [3.985, 2.627, 6.599], [6.533, 9.206, 10.768], [1.954, 4.391, 13.114], [5.816, 10.239, 8.232], [1.142, 0.468, 6.044], [5.622, 4.641, 18.685], [9.658, 3.0, 8.484], [6.646, 6.782, 12.113], [2.437, 2.69, 6.05], [10.049, 8.756, 14.188], [10.167, 6.987, 8.23], [7.336, 5.77, 11.034], [1.904, 9.571, 14.698], [4.176, 0.163, 12.707], [7.506, 3.908, 5.136], [1.597, 8.61, 10.548], [5.345, 9.82, 9.774], [3.308, 9.922, 7.354], [0.726, 2.785, 11.666], [5.055, 7.336, 6.192], [0.477, 9.619, 9.933], [9.051, 7.463, 9.295], [6.268, 5.725, 9.826], [8.667, 1.924, 12.269], [9.533, 8.879, 9.831], [0.922, 8.337, 15.004], [1.452, 8.335, 6.45], [1.031, 9.946, 8.451], [2.882, 7.712, 10.04], [4.832, 0.746, 10.329], [5.306, 8.948, 5.968], [2.992, 6.46, 11.086], [0.213, 5.064, 17.363], [5.923, 6.235, 5.326], [10.247, 4.506, 8.636], [1.723, 9.815, 7.029], [6.281, 4.722, 5.898], [6.855, 5.044, 7.387], [4.933, 3.802, 5.97], [8.547, 2.899, 7.306], [9.44, 5.187, 6.233], [0.447, 2.175, 7.899], [0.943, 2.064, 6.329], [4.836, 10.209, 6.927], [4.516, 9.423, 13.684], [9.987, 1.845, 11.244], [4.507, 2.807, 19.708], [2.398, 6.386, 19.7], [0.654, 6.453, 23.8], [0.649, 8.895, 23.862], [9.403, 2.507, 23.439], [2.4, 6.502, 21.841], [4.149, 6.452, 23.798], [2.401, 1.255, 21.857], [2.4, 7.748, 23.43], [2.434, 0.83, 15.475], [4.436, 7.388, 19.353], [9.4, 9.227, 22.048], [3.356, 2.462, 14.108], [5.902, 2.507, 23.439], [4.175, 0.02, 20.242], [6.395, 6.687, 19.597], [1.387, 6.887, 14.406], [3.862, 3.775, 15.473], [5.897, 6.506, 21.841], [7.549, 0.432, 20.06], [0.653, 5.09, 22.323], [2.4, 3.973, 22.042], [7.651, 8.895, 23.864], [0.651, 3.652, 23.858], [6.813, 7.349, 17.638], [9.4, 7.751, 23.432], [5.616, 10.202, 18.203], [1.13, 1.742, 13.974], [4.024, 1.932, 16.468], [8.854, 2.868, 15.48], [7.379, 8.283, 19.95], [9.469, 1.006, 19.755], [4.151, 10.342, 22.34], [0.646, 0.029, 19.976], [9.403, 6.503, 21.845], [5.772, 0.749, 16.282], [7.652, 10.343, 22.342], [5.902, 3.978, 22.044], [7.652, 1.21, 23.816], [2.401, 2.505, 23.44], [0.651, 10.342, 22.34], [9.404, 3.973, 22.04], [7.654, 5.089, 22.321], [0.654, 1.208, 23.816], [4.149, 8.893, 23.86], [0.875, 9.712, 17.965], [4.152, 1.207, 23.815], [6.803, 1.771, 14.961], [0.814, 0.792, 16.658], [2.848, 10.044, 17.385], [9.664, 2.826, 19.188], [5.902, 9.231, 22.052], [7.654, 3.652, 23.854], [5.901, 1.259, 21.857], [5.9, 7.749, 23.43], [3.199, 2.369, 11.676], [9.478, 4.72, 19.018], [6.502, 2.206, 17.908], [4.15, 5.089, 22.323], [2.4, 9.228, 22.049], [7.819, 5.299, 20.138], [9.402, 1.254, 21.859], [1.99, 4.184, 16.073], [7.649, 6.455, 23.794], [3.96, 5.053, 20.228], [3.814, 9.195, 18.86], [0.662, 5.392, 20.087], [7.986, 4.552, 17.572], [4.15, 3.65, 23.856], [7.475, 9.188, 18.142], [2.88, 6.262, 13.189], [5.695, 1.239, 19.732], [6.08, 8.967, 13.444], [1.971, 8.273, 19.13], [6.522, 6.394, 15.212], [2.536, 3.865, 9.748], [4.473, 10.124, 15.161], [7.304, 9.931, 16.249], [1.565, 4.912, 17.177], [2.533, 5.467, 17.942], [7.693, 2.816, 14.855], [4.649, 4.113, 19.527], [8.72, 6.756, 14.193], [9.308, 10.096, 18.177], [9.05, 7.942, 13.671], [9.375, 0.537, 15.142], [4.268, 5.44, 14.337], [8.441, 8.59, 12.584], [10.275, 4.759, 14.845], [0.524, 8.301, 16.576]]}, "structure_after_r2SCAN": {"cell_angstrom": [10.5, 10.5, 29.0], "elements": "O Si O Si O O Si Si O Si O Si O O O O Si O O O O Si Si O O O Si O O O O O Si O O O O Si O O O O Si O O Si Si Si O O O Si O O Si O O O O O O Si Si O O O O O Si Si Si Si O Hf O O Hf O O O Hf Hf O O O Hf O Hf O Hf O O Hf O O O O Hf O O O O O Hf Hf O O Hf Hf O O Hf Hf O Hf O O Hf O O O O O O O O Hf O Hf O Hf O O O O O O Hf O O O Hf Hf Hf O O Sr Sr O O B O B B O O B Sr O O Sr O", "tags": "001110000111110001010111100110010101011101101011111100110110000000000011112222222112121111212222121111112121222222222121111222211122121211112111111111111111111111", "positions_angstrom": [[10.264, 2.8, 5.414], [2.263, 7.018, 6.958], [7.636, 3.851, 13.757], [7.513, 3.02, 12.357], [4.197, 8.754, 9.9], [3.798, 2.827, 8.203], [10.419, 5.594, 7.454], [8.931, 3.667, 5.923], [3.517, 6.931, 5.955], [6.936, 3.985, 17.479], [6.082, 2.289, 12.157], [4.706, 1.481, 11.776], [7.677, 4.257, 11.334], [6.1, 4.314, 16.126], [2.628, 7.058, 8.539], [5.298, 7.05, 7.779], [6.586, 6.3, 8.371], [0.205, 0.398, 10.902], [7.691, 7.498, 8.436], [8.808, 6.443, 10.491], [1.378, 5.684, 6.775], [2.208, 2.815, 12.912], [7.078, 8.468, 12.12], [9.31, 2.395, 9.899], [3.98, 8.134, 13.346], [4.754, 1.205, 6.262], [3.985, 2.627, 6.599], [6.621, 9.174, 10.718], [2.119, 4.481, 13.023], [5.816, 10.239, 8.232], [1.142, 0.468, 6.044], [6.014, 4.824, 18.602], [9.658, 3.0, 8.484], [6.791, 6.828, 12.13], [2.437, 2.69, 6.05], [10.328, 8.872, 14.042], [10.167, 6.987, 8.23], [7.409, 5.798, 11.025], [2.194, 9.683, 14.63], [4.328, 0.241, 12.733], [7.506, 3.908, 5.136], [1.622, 8.603, 10.54], [5.414, 9.833, 9.78], [3.308, 9.922, 7.354], [0.88, 2.818, 11.598], [5.055, 7.336, 6.192], [0.505, 9.627, 9.94], [9.062, 7.497, 9.277], [6.297, 5.756, 9.846], [8.825, 1.989, 12.288], [9.551, 8.914, 9.803], [1.177, 8.472, 14.918], [1.452, 8.335, 6.45], [1.031, 9.946, 8.451], [2.928, 7.748, 10.019], [5.003, 0.78, 10.358], [5.306, 8.948, 5.968], [3.12, 6.51, 11.058], [0.557, 5.262, 17.286], [5.923, 6.235, 5.326], [10.247, 4.506, 8.636], [1.723, 9.815, 7.029], [6.281, 4.722, 5.898], [6.855, 5.044, 7.387], [4.933, 3.802, 5.97], [8.547, 2.899, 7.306], [9.44, 5.187, 6.233], [0.447, 2.175, 7.899], [0.943, 2.064, 6.329], [4.836, 10.209, 6.927], [4.742, 9.495, 13.675], [10.116, 1.882, 11.235], [4.872, 3.014, 19.63], [2.757, 6.582, 19.608], [1.023, 6.688, 23.708], [1.018, 9.13, 23.77], [9.773, 2.742, 23.347], [2.769, 6.738, 21.75], [4.518, 6.687, 23.707], [2.77, 1.49, 21.766], [2.769, 7.984, 23.339], [2.738, 0.942, 15.43], [4.784, 7.612, 19.222], [9.769, 9.462, 21.957], [3.564, 2.604, 14.077], [6.272, 2.742, 23.348], [4.528, 0.238, 20.155], [6.728, 6.87, 19.518], [1.652, 7.0, 14.372], [4.18, 3.885, 15.436], [6.266, 6.742, 21.749], [7.904, 0.63, 19.98], [1.022, 5.325, 22.232], [2.77, 4.208, 21.95], [8.021, 9.13, 23.772], [1.02, 3.887, 23.766], [7.188, 7.506, 17.563], [9.77, 7.986, 23.34], [5.956, 10.375, 18.129], [1.361, 1.804, 13.911], [4.353, 2.042, 16.39], [9.162, 3.017, 15.372], [7.712, 8.468, 19.872], [9.821, 1.215, 19.675], [4.52, 10.577, 22.248], [1.0, 0.239, 19.876], [9.773, 6.738, 21.753], [6.096, 0.856, 16.217], [8.021, 10.578, 22.25], [6.272, 4.213, 21.953], [8.021, 1.445, 23.725], [2.771, 2.74, 23.348], [1.02, 10.577, 22.249], [9.774, 4.208, 21.948], [8.024, 5.324, 22.229], [1.024, 1.443, 23.724], [4.518, 9.128, 23.768], [1.183, 9.874, 17.899], [4.521, 1.442, 23.723], [7.118, 1.892, 14.905], [1.128, 0.956, 16.597], [3.16, 10.207, 17.292], [10.03, 3.032, 19.112], [6.271, 9.466, 21.96], [8.024, 3.887, 23.763], [6.271, 1.494, 21.766], [6.269, 7.984, 23.339], [3.371, 2.431, 11.654], [9.837, 4.922, 18.939], [6.856, 2.371, 17.822], [4.52, 5.324, 22.231], [2.769, 9.463, 21.957], [8.181, 5.506, 20.04], [9.771, 1.489, 21.767], [2.318, 4.334, 16.017], [8.018, 6.69, 23.703], [4.354, 5.283, 20.128], [4.13, 9.407, 18.79], [1.026, 5.598, 19.99], [8.354, 4.712, 17.464], [4.52, 3.885, 23.764], [7.819, 9.352, 18.078], [3.114, 6.336, 13.151], [6.053, 1.438, 19.652], [6.312, 9.08, 13.402], [2.298, 8.463, 19.053], [6.821, 6.533, 15.172], [2.606, 3.93, 9.785], [4.773, 10.192, 15.149], [7.633, 10.068, 16.169], [1.906, 5.105, 17.096], [2.88, 5.695, 17.831], [7.986, 2.953, 14.785], [5.034, 4.318, 19.446], [9.002, 6.868, 14.119], [9.639, 10.281, 18.112], [9.308, 8.049, 13.574], [9.691, 0.68, 15.088], [4.531, 5.492, 14.224], [8.634, 8.656, 12.497], [10.556, 4.919, 14.824], [0.757, 8.486, 16.485]]}, "run_times": ["melt and quench of 2 cells with the learned potential PET-MAD, 64 runs (162 atoms): 2,868 to 6,389 s each on 4 vCPUs (AMD EPYC).", "r²SCAN relaxation, 128 runs (162 atoms): 114 to 1,656 s each on 16 vCPUs (AMD EPYC, Intel Xeon).", "HSE06 single point, 4 runs (162 atoms): 556 to 766 s each on 16 vCPUs (AMD EPYC, Intel Xeon)."]}